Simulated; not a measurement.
{"formula": "CaZn3Al2", "space_group": "P6/mmm", "property": "orbital make-up of the electronic states", "method": {"name": "r²SCAN, with Löwdin's projections of the states", "program": "our DFT code", "known_error": "In our tests on 61 crystals, our DFT code and VASP agreed within 0.05 eV on a centre and 1 point on a share nine times in ten, but another choice of orbitals often changes a share by 10 to 60% of itself, and typically moves a centre by 0.1 eV, or by 0.3 for an early metal's d and 0.7 for a metal's p."}, "notes": ["Our DFT code projects the states on free atoms' orbitals, made orthogonal by Löwdin's method, and our own script averages over energy, so counts and shares are approximate.", "A shell's centre is the mean energy of the middle 80% of its filled states, over all its element's atoms, and its marks are the means around their 10% and 90% points. Its count includes its share of the bonds, so a formally empty shell has one too.", "In our tests against measurement (in arXiv:1505.05245 and arXiv:2007.11150), r²SCAN put the d states of Zn and Cd 1.6 to 3.2 eV too high.", "Energies are from the Fermi level, and states are counted down to −17 eV. A shell may have gaps between its marks, so its centre is a mean and needn't be a level. Weight in a distant band can pull a mark far out, and the centre too.", "Densities of states are of both spins, and are converged to about 5%, except beside narrow peaks and in dips. Those at the Fermi level are averaged over about 0.1 eV, so beside a steep edge they take in its tail.", "The empty d shell of Ca is projected on for the shares, and not for the counts.", "The d shell of Ca is wide enough to take in part of the neighbours' states, so its weight at the Fermi level can be too high."], "caution": "Some of these results are doubtful; see the notes after them.", "values": {"filled_shells": {"Zn 3d": {"electrons_per_atom": 9.9, "centre_eV": -8.11, "lower_mark_eV": -8.6, "upper_mark_eV": -7.7}, "Al 3p": {"electrons_per_atom": 3.1, "centre_eV": -3.89, "lower_mark_eV": -8.1, "upper_mark_eV": -1.0}}, "states_at_the_fermi_level_per_eV_per_atom": 0.29, "mean_states_per_eV_per_atom_in_ranges_from_the_fermi_level": {"−1.5 to 0 eV": 0.28, "−0.3 to 0 eV": 0.23, "0 to 0.3 eV": 0.36, "0 to 1.5 eV": 0.4}, "shares_at_the_fermi_level_percent": {"Al 3p": 30, "Ca 3d": 22, "Zn 3d": 2, "the rest": 46}, "states_at_the_fermi_level_per_eV_per_atom_of_its_element": {"Ca 3d": 0.37, "Zn 3d": 0.013, "Al 3p": 0.26}}, "structure": {"cell": {"a": 5.463, "c": 4.138}, "sites": [["Ca", "1a", 0, 0, 0], ["Zn", "3g", 0.5, 0, 0.5], ["Al", "2c", "1/3", "2/3", 0]], "relaxed_in": "r²SCAN", "starting_structure": "a calculated one from the Alexandria database"}, "ground_state": {"method": "r²SCAN", "program": "our DFT code", "energy_above_hull_meV_per_atom": 92, "magnetic_order": "none"}, "notes_on_the_results": {"notes": ["Within 1.5 eV of the Fermi level the density of states, per eV and atom and averaged over about 0.1 eV, is highest (0.46) at +0.55 eV. Within 1.5 eV of the Fermi level it is lowest (0.21) at −0.30 eV.", "The rest of the states lies in shells that aren't named, such as most elements' outer s, or in no orbital, as between the atoms. At the Fermi level it is so large that the named shells are a poor description. Most metals' empty p shells aren't projected on, so their neighbours' counts and shares take in part of that weight."]}, "run_times": {"this_property": ["Our DFT code, r²SCAN single point with density of states, 2 runs (6 atoms, 576 k-points, 3,136-point k-mesh for the density of states): 26 to 27 s each on 4 vCPUs (Intel Xeon).", "Of these, the runs added for the analysis of the shells (methods run: r²SCAN) used 1.7 vCPU-minutes.", "Of these, the runs added for the analysis of the Fermi level (methods run: r²SCAN) used 1.8 vCPU-minutes.", "A calculation may also rest on runs that weren't added for it."]}}